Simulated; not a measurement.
{"formula": "Sr2FeNbO6", "space_group": "Fm-3m", "property": "band gap and magnetic moments under pressure", "method": {"name": "r²SCAN+U (U = 2.5 eV on Fe), from cells of slightly less and more volume with the shape and atoms relaxed, at 0 K", "program": "dft", "known_error": "In our tests of r²SCAN on nine mostly stiff crystals without moments, the gap's dE/d ln V was on average 1.0 eV from the measured one and its dE/dP 7 meV per GPa, though a soft crystal's error per GPa can be many times that, and those tests say nothing of a magnet's slopes."}, "notes": ["The remaining notes are on the crystal's structure and ground state.", "The crystal lies 7 meV per atom above another structure of this formula, one from OQMD in space group I4/m.", "In our tests on oxides, the gap in r²SCAN with a U missed measured ones by 0.5 eV on average, and was about as often too wide as too narrow.", "r²SCAN+U can choose the wrong magnetic order, or give one to a crystal that really has none."], "caution": "Some of these results are doubtful; see the notes after them.", "structure": {"cell": {"a": 7.959}, "sites": [["Sr", "8c", 0.25, 0.25, 0.25], ["Fe", "4a", 0, 0, 0], ["Nb", "4b", 0.5, 0.5, 0.5], ["O", "24e", 0.2518, 0, 0]], "relaxed_in": "r²SCAN+U (U = 2.5 eV on Fe)", "starting_structure": "a calculated one from the Materials Project"}, "values": {"gap_slope_with_pressure_meV_per_GPa": null, "gap_slope_with_log_volume_eV": null, "least_direct_gap_slope_with_log_volume_eV": null, "log_moment_slope_with_log_volume": 0.05, "hydrostatic_bulk_modulus_GPa": 173}, "ground_state": {"method": "r²SCAN+U", "program": "dft", "energy_above_hull_meV_per_atom": 7, "band_gap_eV": 2.59, "magnetic_order": "antiferromagnetic"}, "notes_on_the_results": {"notes": ["With 2% less and more volume (steps of 0.02 in ln V), and the shape and atoms relaxed, in the same magnetic order, the pressure changes by +3.62 and −3.31 GPa, which is a bulk modulus of 173 GPa.", "The r²SCAN+U gap changes by −13 meV when squeezed and by +2 meV when stretched. Those make no single slope. The squeezed side alone gives a dE/d ln V of 0.67 eV and the stretched side 0.12, and neither counts as a result.", "The least direct gap changes by −11 meV when squeezed and by −2 meV when stretched. Those make no single slope. The squeezed side alone gives a dE/d ln V of 0.55 eV and the stretched side −0.12, and neither counts as a result.", "The integral of the spin density's size, which is 0.49 μB per atom, changes by −0.10% when squeezed and by +0.10% when stretched, so d ln m/d ln V is 0.05.", "A small strain leads to a lower energy, so the structure may be unstable, and these results are for it with its symmetry kept."]}, "run_times": {"this_property": ["r²SCAN+U relaxation in a fixed cell, 5 runs (20 atoms, 196 k-points, spin-polarised): from 14 s (1 step) to 29 s (3 steps) on 16 vCPUs (Intel Xeon), summing to 96 s.", "r²SCAN+U single point with band energies, 3 runs (20 atoms, 196 k-points, bands at 26 k-points, spin-polarised): 8 to 20 s each on 16 vCPUs, summing to 45 s.", "Together these used 38 vCPU-minutes."]}}